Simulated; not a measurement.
{"formula": "BaSrCuGe3", "space_group": "Fmmm", "property": "plasma frequency and Fermi velocity", "method": {"name": "r²SCAN", "program": "The DFT code and BoltzTraP2 26.3.1", "known_error": "In our tests on 28 metals, its plasma frequencies missed the measured ones by 13% in the median and were mostly too high, most of all in the magnets Fe and FeSn, at 1.7 and 2.6 times the measured."}, "notes": ["BoltzTraP2 interpolated the bands from 320 irreducible k-points. The sums over the Fermi surface are at 300 K, without spin–orbit coupling. The plasma frequency is Drude's, unscreened. All electrons are taken to have one mean free path λ, which isn't calculated. Correlations that make electrons heavier are left out."], "structure": {"cell": {"a": 8.552, "b": 9.698, "c": 14.682}, "sites": [["Ba", "8h", 0, 0.2438, 0], ["Sr", "8f", 0.25, 0.25, 0.25], ["Cu", "8i", 0, 0, 0.333], ["Ge", "8i", 0, 0, 0.1722], ["Ge", "16n", 0.2442, 0, 0.4135]], "relaxed_in": "r²SCAN", "starting_structure": "a calculated one from the Open Quantum Materials Database"}, "values": {"plasma_frequency_eV": 1.62, "rms_fermi_velocity_1e5_m_per_s": 4.29, "resistivity_times_mean_free_path_1e-16_ohm_m2": 82.1, "lowest_plasma_frequency_eV": 1.23, "highest_plasma_frequency_eV": 1.92, "resistivity_times_mean_free_path_along_best_axis_1e-16_ohm_m2": 58.8, "resistivity_times_mean_free_path_along_worst_axis_1e-16_ohm_m2": 141}, "ground_state": {"method": "r²SCAN", "program": "dft", "energy_above_hull_meV_per_atom": 0, "magnetic_order": "none"}, "notes_on_the_results": {"notes": ["The plasma frequency is 1.92 eV along c, 1.63 along a and 1.23 along b, with a root mean square of 1.62. On their own k-mesh, these sums have 0.14 states per eV and atom at the Fermi level.", "The resistivity times λ is 58.8 × 10⁻¹⁶ Ω m² along c, 80.5 along a and 141 along b, with a harmonic mean of 82.1."]}, "run_times": {"this_property": ["r²SCAN single point with band energies, 5 runs (12 atoms, 144 k-points): from 11 s (bands at 48 k-points) to 26 s (bands at 320 k-points) on 16 vCPUs (AMD EPYC), summing to 99 s.", "BoltzTraP2, band interpolation and Boltzmann transport, 3 runs (12 atoms): from 2 s (5 bands, 48 irreducible k-points) to 3 s (6 bands, 320 irreducible k-points) on 4 vCPUs (AMD EPYC), summing to 8 s.", "Together these used 27 vCPU-minutes."]}}